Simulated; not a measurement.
{"material": "amorphous SiO₂/largely crystalline HfO₂ with an oxide layer of 50% La and 50% Zr", "family": "dipole layers between amorphous silica and largely crystalline hafnia", "design": {"dopant": "Zr", "codopant": "La", "share": 50}, "added_cations_1e14_per_cm2": {"La": 3.63, "Zr": 3.63}, "method": "Learned potentials made this structure. NEP89 quenched the two films, and PET-MAD relaxed them, and then, with every mass set to 25 u, melted the middle of the stack at 5000 K, held it at 3200 K for 4.5 ps, cooled it to 1400 K in 9 ps and then to 100 K, and relaxed it. r²SCAN at 500 eV (PAW, Γ point, dipole correction) then relaxed it for up to 12 steps, towards 0.12 eV/Å. Atoms tagged 0 stayed where the potentials put them, and those tagged 2 moved as one body. The undoped stacks' and crystalline oxides' values were calculated beforehand in the DFT code, with the same PAW files. A threshold shift is the vacuum step of a blank, which is the same stack with a layer of HfO₂, less this stack's.", "check_against_measurements": "This method missed its check: for six elements, differences between mean shifts were 0.32 V off, where 0.25 was allowed and predicting no change gives 0.44. That supports a large change's direction, and not its size. The other quantities are unchecked. No measured shift was compared for Zr.", "limits": "There is no silicon channel, gate metal or fixed charge, and the layer was put at the interface by hand. The potentials have no explicit long-range electrostatics. PET-MAD's energies favour large dipoles more than r²SCAN's do, so it probably exaggerates differences between layers. The slab's free faces can set its gap. The melt's height is fixed by an assumed volume for each oxide, which the added thickness mostly repeats.", "note": "This is one small glass. Its step scatters from glass to glass by 0.6 to 1.2 V, depending on the layer, so only the mean of many is a prediction. A state's shares are as the DFT code divides it among the atoms, and another division would give other shares.", "zero_of_the_shifts": "The blank only adds HfO₂ to HfO₂, which should shift nothing, yet its vacuum step lies 0.26 ± 0.05 V from that of the stack with no layer, for an unknown cause. So the zero of these shifts is unsure by about that much, and those from the blank were mostly more negative than the measured ones.", "threshold_shift_of_all_cells_V": {"mean": -0.437, "standard_error": 0.067, "cells": 128, "mean_from_the_stack_with_no_layer": -0.173}, "r2SCAN": {"vacuum_step_hafnia_less_silica_eV": -0.977, "slab_gap_eV": 3.935, "highest_filled_state_shares": {"Si": 0.0, "O": 0.96, "Hf": 0.04, "La": 0.01, "Zr": 0.0}, "lowest_empty_state_shares": {"Si": 0.02, "O": 0.37, "Hf": 0.03, "La": 0.13, "Zr": 0.45}, "threshold_shift_V": -0.639, "largest_force_left_eV_per_angstrom": 0.191, "dopants": {"La": {"effective_coordination_number": 5.27, "oxygen_bond_angstrom": 2.42, "share_of_its_oxygens_on_Si": 0.5, "share_of_its_oxygens_on_Hf": 0.64}, "Zr": {"effective_coordination_number": 5.02, "oxygen_bond_angstrom": 2.048, "share_of_its_oxygens_on_Si": 0.65, "share_of_its_oxygens_on_Hf": 0.35}}, "Si_O_Si_bridges": 38, "oxygens_on_one_Si": 20, "O_O_bonds": 0}, "structure_from_the_learned_potentials": {"cell_angstrom": [10.5, 10.5, 29.0], "elements": "Si O Si O O O O O O Si O O O O Si Si O Si O Si O O O O Si O Si Si O O Si O O Si Si Si O O O Si O Si O O O Si Si Si Si O O O O O O O O O O O Si Si O O Si O O Si O O O O Hf O O O O O O O O O O O Hf Hf Hf O Hf O O O O O Hf Hf O O Hf O Hf O O O Hf O O O O Hf Hf O O Hf O O O O Hf Hf O O Hf Hf O O Hf O O Hf O O O Hf Hf O O O Hf O Hf O Hf O O La Zr Zr O O O O O La Zr O O O La O La Zr O O O O", "tags": "1110101011001010111000011000011000001001101011011110011011100010000111001111212221121112122211122121222212112221222121112112111221111221122122221111111111111111111111", "positions_angstrom": [[6.49, 9.342, 10.843], [1.94, 2.247, 10.327], [5.419, 0.487, 16.405], [9.895, 1.526, 6.048], [4.266, 5.732, 20.107], [2.95, 8.216, 5.325], [4.242, 9.788, 16.367], [3.954, 6.67, 8.75], [2.734, 4.165, 11.89], [1.473, 3.066, 11.65], [7.539, 0.433, 5.279], [5.524, 9.154, 5.25], [5.225, 1.247, 14.993], [8.316, 4.594, 7.691], [9.161, 2.524, 10.746], [4.426, 3.384, 8.573], [7.944, 5.408, 13.28], [7.308, 4.475, 8.938], [1.606, 2.175, 12.986], [0.412, 2.685, 6.59], [1.203, 8.597, 7.237], [1.874, 0.763, 8.215], [1.94, 2.366, 6.174], [7.418, 5.75, 9.899], [3.176, 9.165, 15.264], [10.326, 4.081, 6.026], [7.068, 9.426, 5.721], [8.041, 10.284, 8.32], [0.317, 2.795, 8.219], [5.261, 8.728, 9.973], [4.317, 3.668, 11.72], [9.375, 7.399, 7.271], [2.1, 6.208, 6.82], [9.219, 7.242, 5.653], [4.06, 9.236, 5.98], [2.875, 1.327, 7.025], [10.405, 3.536, 11.367], [3.12, 4.274, 8.245], [8.546, 5.795, 5.328], [1.404, 2.216, 16.616], [5.971, 10.455, 11.898], [1.636, 7.568, 6.047], [1.771, 8.627, 15.874], [5.764, 4.244, 8.22], [1.072, 7.181, 11.856], [6.498, 4.668, 13.621], [8.265, 1.59, 6.156], [4.055, 8.263, 9.023], [1.423, 7.48, 10.323], [4.594, 3.226, 10.202], [7.55, 10.085, 9.821], [0.289, 7.352, 5.12], [3.415, 0.221, 5.981], [3.948, 7.865, 14.702], [2.641, 8.503, 9.873], [9.588, 9.929, 7.984], [0.026, 5.992, 15.667], [8.068, 3.267, 9.813], [10.058, 1.304, 10.054], [7.849, 1.303, 7.735], [10.303, 8.498, 8.034], [2.657, 5.803, 8.294], [1.573, 6.071, 9.47], [7.112, 9.356, 7.353], [8.732, 4.411, 6.147], [4.313, 8.902, 7.531], [8.168, 8.371, 5.119], [0.92, 1.671, 9.199], [5.021, 1.018, 17.888], [0.009, 8.079, 9.615], [4.19, 2.051, 7.671], [7.878, 3.098, 5.654], [4.115, 9.489, 18.637], [4.571, 2.327, 12.633], [0.684, 6.02, 20.304], [3.846, 7.532, 17.753], [0.652, 4.201, 23.88], [4.243, 0.462, 20.218], [4.153, 4.201, 23.88], [0.653, 9.45, 23.881], [9.405, 1.792, 21.871], [6.029, 8.942, 18.459], [8.065, 0.547, 14.247], [7.653, 9.449, 23.88], [0.677, 9.516, 17.544], [5.901, 7.184, 19.716], [7.926, 9.801, 18.509], [4.154, 9.45, 23.88], [0.155, 5.037, 17.494], [5.904, 9.767, 22.061], [5.902, 1.794, 21.871], [9.404, 9.766, 22.06], [9.864, 9.447, 19.154], [8.275, 1.929, 11.938], [5.033, 6.838, 16.221], [2.402, 8.299, 23.451], [4.15, 7.009, 23.818], [8.374, 4.596, 16.509], [9.404, 3.05, 23.453], [8.852, 1.188, 18.015], [4.154, 5.634, 22.35], [7.656, 4.2, 23.881], [7.656, 7.008, 23.821], [4.155, 1.76, 23.827], [9.756, 7.468, 19.777], [2.403, 4.519, 22.062], [7.326, 8.244, 11.656], [1.957, 2.591, 18.097], [9.404, 4.514, 22.058], [5.904, 3.049, 23.454], [9.404, 8.299, 23.452], [9.628, 3.743, 18.748], [0.654, 7.008, 23.824], [4.155, 0.388, 22.355], [2.398, 7.045, 21.867], [4.019, 8.254, 20.148], [0.654, 1.759, 23.826], [2.924, 10.219, 14.088], [7.658, 4.665, 18.605], [2.555, 6.741, 19.611], [2.405, 1.797, 21.872], [6.95, 10.48, 16.534], [9.256, 2.042, 19.777], [2.404, 3.051, 23.455], [0.593, 1.193, 20.227], [2.283, 10.406, 18.496], [2.516, 1.563, 19.753], [5.905, 4.517, 22.062], [5.904, 7.043, 21.869], [5.859, 2.038, 19.685], [7.403, 5.774, 20.236], [4.073, 2.961, 19.73], [7.531, 0.574, 20.098], [7.655, 0.384, 22.353], [0.653, 5.636, 22.351], [1.131, 7.872, 18.632], [7.826, 8.188, 19.804], [7.654, 1.758, 23.823], [0.655, 0.387, 22.354], [5.377, 4.719, 12.411], [7.656, 5.634, 22.351], [9.407, 7.042, 21.869], [5.904, 8.3, 23.45], [2.405, 9.771, 22.063], [3.577, 5.524, 15.752], [8.504, 2.305, 16.064], [6.735, 1.395, 13.028], [8.34, 6.182, 15.195], [0.776, 0.77, 16.381], [2.018, 5.319, 18.127], [2.763, 2.506, 15.731], [9.275, 9.251, 16.714], [6.301, 3.239, 17.952], [3.993, 4.074, 17.677], [3.237, 1.623, 14.015], [6.908, 3.176, 14.068], [0.27, 3.318, 16.248], [6.063, 5.994, 17.915], [1.878, 6.507, 14.473], [7.54, 3.152, 20.088], [8.824, 6.706, 11.386], [8.196, 9.226, 15.094], [6.997, 7.718, 15.735], [6.144, 5.494, 14.965], [9.142, 7.775, 14.134], [9.225, 6.31, 18.232]]}, "structure_after_r2SCAN": {"cell_angstrom": [10.5, 10.5, 29.0], "elements": "Si O Si O O O O O O Si O O O O Si Si O Si O Si O O O O Si O Si Si O O Si O O Si Si Si O O O Si O Si O O O Si Si Si Si O O O O O O O O O O O Si Si O O Si O O Si O O O O Hf O O O O O O O O O O O Hf Hf Hf O Hf O O O O O Hf Hf O O Hf O Hf O O O Hf O O O O Hf Hf O O Hf O O O O Hf Hf O O Hf Hf O O Hf O O Hf O O O Hf Hf O O O Hf O Hf O Hf O O La Zr Zr O O O O O La Zr O O O La O La Zr O O O O", "tags": "1110101011001010111000011000011000001001101011011110011011100010000111001111212221121112122211122121222212112221222121112112111221111221122122221111111111111111111111", "positions_angstrom": [[6.389, 9.376, 10.806], [1.815, 2.173, 10.376], [5.007, 0.132, 15.896], [9.895, 1.526, 6.048], [3.648, 5.362, 19.556], [2.95, 8.216, 5.325], [3.729, 9.559, 15.822], [3.954, 6.67, 8.75], [2.515, 4.255, 11.7], [1.277, 3.137, 11.567], [7.539, 0.433, 5.279], [5.524, 9.154, 5.25], [4.856, 1.029, 14.574], [8.316, 4.594, 7.691], [9.038, 2.527, 10.653], [4.426, 3.384, 8.573], [7.717, 5.214, 13.114], [7.276, 4.512, 8.915], [1.316, 2.383, 12.979], [0.412, 2.685, 6.59], [1.203, 8.597, 7.237], [1.874, 0.763, 8.215], [1.94, 2.366, 6.174], [7.391, 5.782, 9.883], [2.683, 8.936, 14.696], [10.326, 4.081, 6.026], [7.068, 9.426, 5.721], [8.041, 10.284, 8.32], [0.317, 2.795, 8.219], [5.33, 8.54, 9.922], [4.066, 3.681, 11.611], [9.375, 7.399, 7.271], [2.1, 6.208, 6.82], [9.219, 7.242, 5.653], [4.06, 9.236, 5.98], [2.875, 1.327, 7.025], [10.24, 3.602, 11.204], [3.12, 4.274, 8.245], [8.546, 5.795, 5.328], [0.969, 2.027, 16.282], [5.58, 10.611, 11.447], [1.636, 7.568, 6.047], [1.282, 8.467, 15.361], [5.764, 4.244, 8.22], [0.948, 7.089, 11.809], [6.255, 4.552, 13.435], [8.265, 1.59, 6.156], [4.044, 8.244, 9.019], [1.382, 7.454, 10.309], [4.506, 3.159, 10.164], [7.583, 9.965, 9.822], [0.289, 7.352, 5.12], [3.415, 0.221, 5.981], [3.478, 7.617, 14.226], [2.639, 8.468, 9.902], [9.588, 9.929, 7.984], [-0.401, 5.799, 15.498], [7.93, 3.247, 9.739], [9.95, 1.295, 9.985], [7.849, 1.303, 7.735], [10.303, 8.498, 8.034], [2.657, 5.803, 8.294], [1.547, 6.07, 9.435], [7.112, 9.356, 7.353], [8.732, 4.411, 6.147], [4.313, 8.902, 7.531], [8.168, 8.371, 5.119], [0.86, 1.632, 9.185], [4.761, 0.519, 17.456], [-0.0, 8.099, 9.609], [4.19, 2.051, 7.671], [7.878, 3.098, 5.654], [3.584, 9.159, 18.085], [4.21, 2.333, 12.495], [0.023, 5.613, 19.648], [3.196, 7.252, 17.23], [0.034, 3.774, 23.329], [3.633, 0.062, 19.687], [3.536, 3.774, 23.329], [0.035, 9.023, 23.33], [8.787, 1.365, 21.32], [5.437, 8.405, 17.744], [7.665, 0.374, 13.8], [7.035, 9.022, 23.329], [0.119, 9.25, 16.96], [5.35, 6.82, 19.204], [7.266, 9.459, 17.865], [3.537, 9.022, 23.329], [-0.32, 4.709, 17.262], [5.286, 9.34, 21.51], [5.284, 1.367, 21.32], [8.787, 9.339, 21.509], [9.154, 9.104, 18.463], [8.153, 1.947, 11.84], [4.639, 6.68, 15.811], [1.785, 7.872, 22.9], [3.532, 6.582, 23.267], [7.956, 4.17, 16.118], [8.786, 2.623, 22.902], [8.089, 0.881, 17.466], [3.536, 5.207, 21.799], [7.038, 3.773, 23.33], [7.038, 6.581, 23.27], [3.537, 1.333, 23.276], [9.1, 7.171, 19.243], [1.785, 4.092, 21.511], [7.141, 8.518, 11.974], [1.266, 2.461, 17.812], [8.787, 4.087, 21.507], [5.286, 2.622, 22.903], [8.787, 7.872, 22.901], [9.082, 3.327, 18.312], [0.036, 6.581, 23.274], [3.537, -0.04, 21.804], [1.78, 6.618, 21.316], [3.508, 7.921, 19.625], [0.037, 1.332, 23.275], [2.464, 10.049, 13.56], [7.098, 4.23, 18.11], [1.974, 6.504, 19.09], [1.788, 1.37, 21.322], [6.461, 9.987, 15.88], [8.662, 1.593, 19.245], [1.786, 2.624, 22.904], [-0.014, 0.68, 19.671], [1.806, 10.175, 17.825], [1.919, 1.19, 19.238], [5.287, 4.09, 21.512], [5.287, 6.616, 21.318], [5.299, 1.653, 19.189], [6.863, 5.404, 19.708], [3.5, 2.531, 19.254], [6.924, 0.148, 19.562], [7.037, -0.043, 21.802], [0.035, 5.209, 21.8], [0.551, 7.71, 18.261], [7.183, 7.886, 19.301], [7.036, 1.331, 23.272], [0.037, -0.04, 21.803], [5.16, 4.708, 12.224], [7.038, 5.207, 21.8], [8.789, 6.615, 21.318], [5.286, 7.872, 22.9], [1.787, 9.344, 21.512], [3.287, 5.25, 15.313], [8.392, 1.946, 15.495], [6.433, 1.398, 12.69], [8.065, 5.975, 15.12], [0.115, 0.688, 16.031], [1.552, 5.16, 17.594], [2.45, 2.059, 15.6], [8.86, 9.074, 15.947], [5.646, 2.945, 17.57], [3.516, 3.932, 17.363], [2.911, 1.436, 13.762], [6.558, 3.03, 13.85], [0.022, 3.23, 15.754], [5.512, 5.655, 17.453], [1.497, 6.121, 14.222], [7.0, 2.744, 19.619], [8.685, 6.761, 11.462], [7.704, 8.917, 14.335], [6.647, 7.495, 15.314], [5.827, 5.316, 14.761], [8.896, 7.412, 13.756], [8.598, 6.043, 17.663]]}, "run_times": ["melt and quench of 2 cells with the learned potential PET-MAD, 64 runs (166 atoms): 2,901 to 5,282 s each on 4 vCPUs (AMD EPYC, Intel Xeon).", "r²SCAN relaxation, 128 runs (166 atoms): 140 to 1,942 s each on 16 vCPUs (AMD EPYC, Intel Xeon).", "HSE06 single point, 4 runs (166 atoms): 425 to 568 s each on 16 vCPUs (AMD EPYC)."]}